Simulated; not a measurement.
{"formula": "FePSe", "space_group": "P2_1/c", "property": "spin–orbit splittings at the band edges", "method": {"name": "r²SCAN with spin–orbit coupling", "program": "dft", "known_error": "In our tests on 11 semiconductors with no atom heavier than tellurium, r²SCAN's split-off energies were typically 5% under the measured ones (in Carrier and Wei, arXiv:cond-mat/0403409), while its gaps are usually too narrow, and its spin splittings have had only one test against measurement (Sakano et al., arXiv:1205.3005)."}, "notes": ["The bands, and so the gap, were made self-consistent with spin–orbit coupling, with no atom moved.", "The crystal has an inversion, which with time reversal keeps every level twofold, so no band's spins are split.", "Coordinates of k are in the reciprocal axes of the conventional cell.", "The remaining notes are on the crystal's structure and ground state.", "A crystal with this formula and space group has been made, but this one began from another, predicted structure, and needn't have the same arrangement of atoms.", "The gap in r²SCAN is typically 20 to 30% too narrow, by our tests."], "values": {"r²SCAN_gap_without_the_coupling_eV": 1.2, "r²SCAN_gap_with_the_coupling_eV": 1.2, "valence_top_at": "zone-boundary point k = (0, 0.5, 0.5)", "conduction_bottom_at": "Γ", "valence_spin_splitting_meV": 0, "valence_spin_splitting_coefficient_α_eV_Å": 0, "conduction_spin_splitting_meV": 0, "conduction_spin_splitting_coefficient_α_eV_Å": 0}, "structure": {"cell": {"a": 5.763, "b": 5.688, "c": 5.766, "beta": 112.62}, "sites": [["Fe", "4e", 0.2159, 0.0103, 0.2088], ["P", "4e", 0.1481, 0.1393, 0.8312], ["Se", "4e", 0.3437, 0.6224, 0.1395]], "relaxed_in": "r²SCAN", "starting_structure": "a calculated one from the Open Quantum Materials Database"}, "ground_state": {"method": "r²SCAN", "program": "dft", "energy_above_hull_meV_per_atom": 3, "magnetic_order": "none"}, "notes_on_the_results": {"notes": ["Without the coupling, neither edge is a threefold level that lies clear of the other bands, so no split-off energy is given."]}, "run_times": {"this_property": ["r²SCAN+SOC single point with band energies (12 atoms, 48 k-points, with a search for the band edges over many further k-points): 14 s on 16 vCPUs (AMD EPYC)."]}}